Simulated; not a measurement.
{"property": "core-level binding energies and their shifts (XPS)", "surface": "bare Co(0001)", "species": "GaEt3 (triethylgallium), after a reaction on the surface. It is split into C4H10Ga (bonded to the surface's Co) and C2H5 (bonded to the surface's Co). Within the adsorbate 1 Ga–C bond opened.", "structure_from": "r²SCAN+rVV10 in our DFT code relaxed it, after a search with a learned potential. That search was for the whole adsorbate and met this product on the way, so other products may lie lower, and the barrier to it wasn't calculated. In that functional it lies at -2.33 eV from the clean slab and the free adsorbate.", "series": ["Core levels of the products of the adsorption of compounds of Ga on bare Co(0001), changing the ligands", "Core levels of the products of the adsorption of GaEt3 on the close-packed faces of bare metals, changing the metal", "Core levels of the products of the adsorption of GaEt3 on the metals, nitrides and oxides that meet in selective deposition, changing the surface"], "slab": "The slab was cut from the bulk crystal, with 4 atomic layers. The lowest 2 are held at the bulk's places. Here its cell has 64 Co, Ga, 6 C and 15 H in all, on 0.84 nm², which makes 1.19 of the added species per nm².", "definition": "A binding energy is the energy that takes one electron out of that atom's core shell, with the other electrons relaxed and the nuclei held, as in the main line of an X-ray photoelectron spectrum (XPS). It counts from the Fermi level. For a shift from a gas, the clean face's work function is added. A shift is this line less the other, so that a positive one is a higher binding energy. Its initial-state part is the change in the depth of the shell's Kohn–Sham level without a hole, and its final-state part is the rest, which is negative where the hole is better screened. Satellites, multiplets and vibrations are left out.", "method": "Plane-wave PAW DFT in VASP 6.6.1, in r²SCAN, RPBE and PBEsol, all on that one structure, with a cutoff of 450 eV, real-space projectors, Gaussian smearing of 0.15 eV, a shifted 3×3 mesh, and the Coulomb kernel cut off across the vacuum. The PAW files are Co, Ga_d, C and H. Each energy is the difference of two self-consistent total energies, with and without the hole (ΔSCF). The hole is spherical and has no spin, and the rest of the core is frozen. The runs are spin-polarised, with a free moment. The electron goes to the Fermi level. Our own classical correction, for a charge and its mirror image with the calculated dipole, takes out the repulsion of the hole's periodic images. Charges are Bader's, from critic2, and count the hole's own. They're only a rough guide to a shift, since a hole makes its atom's basin swell, and the border between two atoms of one element moves easily. So a species' gain of Bader electrons overstates what the hole draws from the slab, most of all where its atom is bonded to the surface. A bond here is a distance within about 0.4 Å of the sum of two covalent radii.", "scale": "The calculation gives only differences, so each functional is made to match one measured line of each element, which no shift depends on: Ga 2p3/2 at 1116.4 eV from the Fermi level in gallium (as given by the X-Ray Data Booklet); C 1s at 290.84 eV in CH4 gas (as given by Wang and Chong, 2025); Co 2p3/2 at 778.06 eV from the Fermi level in CoTe₂ (as given by Shelke et al., 2025).", "known_errors": "Our lab check was on faces of metals, clean and with atoms or small molecules. r²SCAN missed 19 measured shifts of the substrate's own top atoms by 0.07 eV on average, or 20% of their mean size (RPBE by 0.06 eV and PBEsol by 0.06 eV), and by 0.1 at most, and had the right sign in 15 of the 15 of 0.2 eV or more. It missed 34 binding energies by 0.20 eV on average, or 0.05% (RPBE by 0.26 eV and PBEsol by 0.27 eV), and by 0.7 at most. In a change of those from one species or surface to another it missed by 0.29 eV, or 23% of the changes' mean size. That met our own marks. It had no case like this one, with such a species on this sort of substrate, so these values' errors may be larger. The scale of Ga and Co is set in a metallic crystal, and carries over to other materials less well. On such scales r²SCAN's binding energies of gases were off from measurements by -0.1 to +0.1 eV for Sn, -1.2 to -0.3 eV for Ti, -1.1 to -0.3 eV for Cr, +0.3 to +0.4 eV for Fe and +0.2 to +0.9 eV for Co (at most 0.3%), and no other element was tested. A distance between such a line and another element's has that error too, and shifts between like compounds should be surer. On the molecules by which we chose the PAW files, r²SCAN's shifts differed on average from those of all-electron PySCF, whose whole core relaxes, by 0.04 eV for Ga (2%; 4 molecules; 0.29 eV in the final-state part alone), 0.05 eV for C (1%; 10 molecules; 0.03 eV in the final-state part alone) and 0.04 eV for Co (5%; 2 molecules; 0.17 eV in the final-state part alone). In tests on Al, Cu or Ru, a line moved by 0.02 eV on average and 0.07 at most with the holes twice as far apart, at the same coverage (6 holes, in PBEsol); by 0.01 eV on average and 0.02 at most with a finer k-mesh (6 holes, in PBEsol); by 0.04 eV on average and 0.14 at most with a cutoff of 600 eV and exact projectors (6 holes, in r²SCAN). At the top of a tall species the holes' distance moved one by 0.11 eV. No thicker slab of a metal was tested. No shift of a surface species from a free molecule was checked against measurements, and such a one also has the error of the face's vacuum level. The lines are for this coverage, and include the field of the species in the other cells. In three PBEsol tests outside metals, a quarter of the coverage moved a line by 0.14 to 0.37 eV, or 14 to 27% of the species' change to the vacuum level. A line also depends on its structure: bonds 0.02 Å shorter moved one molecule's Hf 4f by 0.22 eV.", "substrate": {"about": "Its own lines are of a hole in a supercell of 36 atoms of the bulk crystal, at the slab's calculated lattice. The scales' crystals have lattices of their own, so even a pure metal's line can differ a little from the one that sets its scale.", "binding_energy_eV": {"Co 2p3/2": {"r²SCAN": 778.42, "RPBE": 778.29, "PBEsol": 778.35}}, "clean_face's_work_function_eV": {"r²SCAN": 5.01, "RPBE": 4.78, "PBEsol": 5.1}, "work_function_with_the_species_in_r²SCAN_eV": 4.13}, "lines": [{"line": "Ga 2p3/2", "atom": "Ga1", "which_is": "Ga in C4H10Ga, bonded to 2 C, and to 3 Co of the surface", "atoms_like_it_with_itself": 1, "bond_lengths_ang": {"C": [2.0, 2.01], "surface Co": [2.44, 2.53, 2.68]}, "height_over_the_clean_face's_outermost_heavy_atom_ang": 2.1, "binding_energy_eV": {"r²SCAN": 1116.02, "RPBE": 1116.01, "PBEsol": 1115.96}, "shifts": [{"from": "free GaEt3's Ga bonded to 3 C", "eV": {"r²SCAN": -1.73, "RPBE": -1.82, "PBEsol": -1.6}, "initial-state_part_in_r²SCAN_eV": 1.22, "final-state_part_in_r²SCAN_eV": -2.95}], "in_r²SCAN": {"bader_charge_without_and_with_the_hole_e": [0.79, 0.71], "species'_gain_of_bader_electrons_with_the_hole": 1.0, "correction_for_the_hole's_images_already_included_eV": -0.01}}, {"line": "C 1s", "atom": "C2", "which_is": "C in C2H5, bonded to 2 H and C, and to 3 Co of the surface", "atoms_like_it_with_itself": 1, "bond_lengths_ang": {"H": [1.12, 1.12], "C": [1.54], "surface Co": [2.17, 2.2, 2.2]}, "height_over_the_clean_face's_outermost_heavy_atom_ang": 1.7, "binding_energy_eV": {"r²SCAN": 283.9, "RPBE": 284.03, "PBEsol": 284.12}, "shifts": [{"from": "free GaEt3's C bonded to 2 H, C and Ga", "eV": {"r²SCAN": -0.57, "RPBE": -0.63, "PBEsol": -0.38}, "initial-state_part_in_r²SCAN_eV": 2.39, "final-state_part_in_r²SCAN_eV": -2.96}], "in_r²SCAN": {"bader_charge_without_and_with_the_hole_e": [-0.41, -1.16], "species'_gain_of_bader_electrons_with_the_hole": 0.7, "correction_for_the_hole's_images_already_included_eV": -0.01}}, {"line": "C 1s", "atom": "C3", "which_is": "C in C4H10Ga, bonded to 2 H, C and Ga", "atoms_like_it_with_itself": 2, "bond_lengths_ang": {"H": [1.09, 1.1], "C": [1.53], "Ga": [2.01]}, "height_over_the_clean_face's_outermost_heavy_atom_ang": 3.2, "binding_energy_eV": {"r²SCAN": 283.17, "RPBE": 283.26, "PBEsol": 283.28}, "shifts": [{"from": "free GaEt3's C bonded to 2 H, C and Ga", "eV": {"r²SCAN": -1.3, "RPBE": -1.41, "PBEsol": -1.22}, "initial-state_part_in_r²SCAN_eV": 1.05, "final-state_part_in_r²SCAN_eV": -2.35}], "in_r²SCAN": {"bader_charge_without_and_with_the_hole_e": [-0.3, -1.15], "species'_gain_of_bader_electrons_with_the_hole": 0.65, "correction_for_the_hole's_images_already_included_eV": -0.07}}, {"line": "C 1s", "atom": "C4", "which_is": "C in C2H5, bonded to 3 H and C", "atoms_like_it_with_itself": 1, "bond_lengths_ang": {"H": [1.09, 1.09, 1.1], "C": [1.54]}, "height_over_the_clean_face's_outermost_heavy_atom_ang": 2.8, "binding_energy_eV": {"r²SCAN": 284.42, "RPBE": 284.44, "PBEsol": 284.38}, "shifts": [{"from": "free GaEt3's C bonded to 3 H and C", "eV": {"r²SCAN": -0.88, "RPBE": -1.05, "PBEsol": -0.86}, "initial-state_part_in_r²SCAN_eV": 1.47, "final-state_part_in_r²SCAN_eV": -2.35}], "in_r²SCAN": {"bader_charge_without_and_with_the_hole_e": [-0.02, -1.11], "species'_gain_of_bader_electrons_with_the_hole": 0.57, "correction_for_the_hole's_images_already_included_eV": -0.04}}, {"line": "C 1s", "atom": "C5", "which_is": "C in C4H10Ga, bonded to 3 H and C", "atoms_like_it_with_itself": 2, "bond_lengths_ang": {"H": [1.09, 1.1, 1.1], "C": [1.53]}, "height_over_the_clean_face's_outermost_heavy_atom_ang": 3.7, "binding_energy_eV": {"r²SCAN": 284.37, "RPBE": 284.44, "PBEsol": 284.35}, "shifts": [{"from": "free GaEt3's C bonded to 3 H and C", "eV": {"r²SCAN": -0.93, "RPBE": -1.05, "PBEsol": -0.89}, "initial-state_part_in_r²SCAN_eV": 0.99, "final-state_part_in_r²SCAN_eV": -1.92}], "in_r²SCAN": {"bader_charge_without_and_with_the_hole_e": [0.06, -1.09], "species'_gain_of_bader_electrons_with_the_hole": 0.59, "correction_for_the_hole's_images_already_included_eV": -0.14}}, {"line": "Co 2p3/2", "atom": "Co6", "which_is": "surface Co bonded to 9 Co, and to C of the species", "atoms_like_it_with_itself": 3, "bond_lengths_ang": {"Co": "2.42 to 2.51", "species C": [2.17]}, "height_over_the_clean_face's_outermost_heavy_atom_ang": 0.1, "doubt": "The atom has a moment, so its measured line is split by the hole's spin, and this is only about the mean of those parts.", "binding_energy_eV": {"r²SCAN": 778.36, "RPBE": 778.18, "PBEsol": 778.22}, "shifts": [{"from": "the substrate's own line", "eV": {"r²SCAN": -0.06, "RPBE": -0.12, "PBEsol": -0.13}, "initial-state_part_in_r²SCAN_eV": -0.11, "final-state_part_in_r²SCAN_eV": 0.05}], "in_r²SCAN": {"bader_charge_without_and_with_the_hole_e": [0.11, -0.01], "moment_without_and_with_the_hole_muB": [1.8, 0.48], "correction_for_the_hole's_images_already_included_eV": 0.0}}, {"line": "Co 2p3/2", "atom": "Co7", "which_is": "surface Co bonded to 9 Co, and to Ga of the species", "atoms_like_it_with_itself": 3, "bond_lengths_ang": {"Co": "2.39 to 2.47", "species Ga": [2.68]}, "height_over_the_clean_face's_outermost_heavy_atom_ang": 0.0, "doubt": "The atom has a moment, so its measured line is split by the hole's spin, and this is only about the mean of those parts.", "binding_energy_eV": {"r²SCAN": 778.32, "RPBE": 778.16, "PBEsol": 778.19}, "shifts": [{"from": "the substrate's own line", "eV": {"r²SCAN": -0.1, "RPBE": -0.14, "PBEsol": -0.16}, "initial-state_part_in_r²SCAN_eV": -0.13, "final-state_part_in_r²SCAN_eV": 0.03}], "in_r²SCAN": {"bader_charge_without_and_with_the_hole_e": [-0.07, -0.16], "moment_without_and_with_the_hole_muB": [1.79, 0.48], "correction_for_the_hole's_images_already_included_eV": 0.0}}], "agreement_of_the_functionals": {"shifts_whose_sign_they_agree_on": 5, "shifts_whose_sign_they_disagree_on": 0, "other_shifts_within_0.1_eV_of_zero_in_one_or_more": 2, "their_mean_span": "0.16 eV, or 20% of the shifts' mean size"}, "clean_face's_top_atoms'_binding_energies_in_r²SCAN_eV": ["Co bonded to 9 Co, 0.0 Å deep: 778.28", "Co bonded to 12 Co, 1.9 Å deep: 778.47"], "structure": {"about": "In Å, with z along the outward normal. The atoms with lines are numbered, and the rest of the species and the slab's nearest atoms follow.", "cell_ang": [[9.853, 0.0, 0.0], [-4.927, 8.533, 0.0], [0.0, 0.0, 21.0]], "atoms": ["Ga1 0.00 0.00 0.00", "C2 4.83 1.60 -0.38", "C3 -0.15 -1.70 1.06", "C4 3.88 1.01 0.67", "C5 1.23 -2.11 1.57", "Co6 6.01 0.86 -2.05", "Co7 -1.39 0.88 -2.11", "H 1.17 -2.96 2.26", "H 1.89 -2.40 0.75", "H 1.72 -1.29 2.11", "H -0.83 -1.44 1.88", "H -0.62 -2.52 0.50", "H 3.81 -0.07 0.59", "H 4.25 1.25 1.68", "H 2.87 1.43 0.59", "H 4.95 2.69 -0.14", "H 5.85 1.19 -0.15", "C -1.31 2.04 1.59", "C 0.10 1.57 1.23", "H -1.83 2.44 0.71", "H -1.92 1.23 2.00", "H -1.29 2.84 2.34", "H 0.64 1.24 2.12", "H 0.67 2.39 0.78", "Co 4.76 3.03 -2.05", "Co 3.54 0.89 -2.01", "Co -1.39 -0.54 -4.04", "Co -2.63 1.59 -4.03", "Co -0.16 1.60 -4.05", "Co 6.00 -0.53 -4.03", "Co 4.77 1.60 -4.01", "Co 7.24 -1.25 -2.11", "Co -0.16 -1.26 -2.09", "Co -2.59 3.02 -2.14", "Co 1.08 0.89 -2.11", "Co -0.16 3.01 -2.13", "Co 4.77 -1.28 -2.13", "Co 3.54 5.15 -2.14", "Co 2.31 -1.24 -2.10", "Co -3.85 5.14 -2.14", "Co 2.28 3.02 -2.14", "Co 1.07 -0.54 -4.04", "Co -1.39 3.73 -4.05", "Co -1.40 5.16 -2.12", "Co 3.53 -0.52 -4.02", "Co -3.86 3.73 -4.04"]}, "run_times": ["the ground state of a slab in VASP, in PBEsol and then RPBE and then r²SCAN (86 atoms): 6,518 s on 16 vCPUs (Intel Xeon).", "a core hole of a slab in VASP, in PBEsol and then RPBE and then r²SCAN, 7 runs (86 atoms): 4,709 to 14,814 s each on 16 vCPUs (AMD EPYC, Intel Xeon)."]}